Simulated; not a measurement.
{"material": "amorphous Sb₁₄Sn₁₀Te₇₆", "family": "infrared chalcogenide glasses", "design": {"base": "Te", "second": "Sn", "second_percent": 10, "third": "Sb", "third_percent": 14, "fourth": null, "fourth_percent": 0}, "nominal_atomic_percent": {"Sb": 14.0, "Sn": 10.0, "Te": 76.0}, "method": "One cell of this glass, which learned potentials quenched from the melt and DFT then relaxed. One cell's values scatter about the glass's. The melts were cooled under a load, which was chosen to bring six trial glasses near their measured densities. So fast a quench leaves more disorder than a real glass has, and the composition may really crystallise or unmix. VASP then calculated the cells in r²SCAN+rVV10 at one k-point, without spin. A cell counts as relaxed if no force is over 0.15 eV/Å. A learned potential proposes how the ions follow a strain or a field, and directions in which it slides are pinned. That can leave one cell's modulus a fifth too high. The moduli are Voigt's averages, an upper bound. Neighbours are counted within 0.4 Å of the sum of their covalent radii but not across four-membered rings, and their means are over the atoms. The mean bond length averages each kind of bond's median. The formation energy is from the elements' crystals and molecules, whose runs had their own cutoff and k-meshes, with no correction. The electrons' responses are plain r²SCAN's. The spectrum is of independent electrons on a finer mesh, with the empty bands raised by HSE06's shift. Tauc's line is fitted where α is 100,000 to 400,000 per cm. The index is at 1550 nm, from that spectrum alone. The index leaves out the defects' absorption, below the Tauc gap or under 0.25 eV in r²SCAN. A nearly gapless cell's index can be a fifth from the others'.", "check_against_measurements": {"summary": "Against measurements on chalcogenide films and glasses, this method's mean error, and its root-mean-square error in a change, were: density 3% low and 4% (32 cases, and 1 with no value); Young's modulus 14% low and 20% (32 cases); index 7% high and 11% (18 cases); dielectric constant κ 4% high and 24% (8 cases, and 2 with no value); Tauc gap 22% low and 29% (27 cases). Over amorphous materials of all sorts, they were 1% high and 2% for 50 bond lengths, and 1% high and 13% for 53 coordination numbers. Between like materials the Tauc gap did no better than predicting no change. There were too few cases to judge dielectric constant κ. No formation energy or thermal conductivity was compared.", "properties": {"density": {"bar": "met", "least_change_taken_as_resolved": "10%"}, "Young's modulus": {"bar": "missed, with an error in a change of 20%, against a bar of 13% and 44% for predicting no change", "least_change_taken_as_resolved": "22%"}, "refractive index": {"bar": "missed, with an error in a change of 11%, against a bar of 3.5% and 22% for predicting no change", "least_change_taken_as_resolved": "13%"}, "mean bond length": {"bar": "missed, with an error in a change of 2.7% among films, against a bar of 2% and 22% for predicting no change", "least_change_taken_as_resolved": "4%"}, "mean coordination number": {"bar": "missed, with an error in a change of 13% (15% among films), against a bar of 10% and 69% for predicting no change", "least_change_taken_as_resolved": "17%"}}, "failed": {"Tauc gap, between like materials": "an error in a change of 29%, against a bar of 9% and 24% for predicting no change"}}, "atoms_in_the_cell": {"Sb": 14, "Sn": 10, "Te": 76}, "density_g_per_cm3": 5.862, "youngs_modulus_gpa": 20.643, "mean_coordination": 2.6, "mean_bond_length_angstrom": 2.917, "formation_energy_ev_per_atom": 0.015, "refractive_index": 4.712, "bulk_modulus_gpa": 20.397, "shear_modulus_gpa": 7.753, "hse06_gap_between_levels_at_gamma_ev": 0.39, "failures": ["It gave no response to a field. Its gap in r²SCAN is under 0.25 eV, which is too narrow for a finite field."], "structure_from_the_learned_potential": {"cubic_cell_side_angstrom": 15.109, "positions_angstrom": {"Sb": [[1.997, 2.108, 5.559], [13.208, 12.031, 3.796], [12.791, 2.68, 8.627], [7.292, 11.093, 13.202], [6.56, 3.266, 13.972], [5.954, 2.111, 10.18], [4.017, 7.184, 9.013], [10.638, 14.214, 8.992], [3.217, 4.558, 4.642], [9.226, 4.162, 1.197], [5.453, 14.735, 4.626], [0.173, 1.336, 12.097], [2.001, 12.27, 5.996], [0.337, 4.476, 14.766]], "Sn": [[3.564, 2.216, 14.377], [2.556, 4.418, 11.066], [4.029, 11.345, 2.98], [9.665, 9.886, 9.456], [11.328, 2.443, 4.171], [14.011, 11.166, 8.322], [5.77, 10.816, 8.994], [13.352, 8.178, 2.364], [9.322, 10.006, 1.173], [12.0, 0.271, 1.186]], "Te": [[12.079, 7.013, 10.962], [14.928, 3.093, 3.639], [14.28, 14.348, 2.35], [8.128, 0.318, 5.643], [10.684, 2.186, 10.565], [1.369, 9.708, 0.398], [14.917, 0.856, 9.165], [12.071, 3.092, 1.351], [14.76, 4.083, 11.694], [14.511, 13.27, 6.34], [6.312, 5.273, 1.093], [11.645, 11.53, 11.526], [11.946, 6.115, 13.98], [9.186, 7.561, 11.435], [3.029, 7.594, 1.475], [1.92, 7.605, 10.961], [9.363, 10.185, 4.086], [9.252, 4.14, 13.405], [12.486, 1.895, 12.865], [3.273, 8.222, 4.186], [7.734, 9.388, 7.383], [11.714, 7.836, 8.195], [4.82, 14.663, 0.02], [8.12, 12.172, 10.683], [6.373, 2.78, 3.47], [11.698, 0.702, 6.864], [5.842, 4.78, 11.122], [5.523, 8.685, 10.976], [9.747, 9.555, 13.324], [6.575, 7.27, 14.309], [13.185, 4.376, 5.351], [12.382, 10.731, 1.185], [1.83, 5.985, 6.738], [7.634, 1.625, 0.99], [5.795, 12.042, 5.452], [0.953, 5.456, 2.472], [2.538, 13.879, 3.739], [1.249, 3.513, 7.985], [5.545, 3.892, 6.221], [10.995, 11.791, 7.52], [6.476, 6.698, 6.6], [14.82, 7.139, 9.388], [2.948, 5.161, 13.943], [1.021, 12.697, 11.851], [3.371, 9.434, 7.425], [3.1, 13.649, 8.26], [14.812, 9.024, 6.114], [7.821, 14.553, 8.233], [9.247, 7.322, 4.042], [14.415, 11.687, 14.183], [3.737, 2.096, 2.468], [4.368, 0.822, 7.032], [7.43, 0.839, 12.242], [13.516, 9.628, 12.48], [9.031, 4.086, 4.388], [0.51, 10.041, 3.632], [8.431, 2.64, 8.555], [3.188, 1.503, 11.522], [10.445, 5.567, 7.301], [3.454, 11.371, 12.921], [2.867, 12.514, 0.295], [8.254, 5.403, 9.206], [10.44, 7.006, 1.423], [1.92, 10.967, 9.493], [6.147, 7.716, 4.024], [6.364, 9.389, 0.954], [14.408, 7.368, 14.437], [12.111, 9.308, 5.037], [13.508, 13.438, 10.416], [6.767, 12.461, 2.756], [5.425, 13.701, 12.518], [0.889, 1.548, 0.079], [9.717, 14.792, 2.638], [10.62, 13.213, 4.772], [8.632, 12.699, 0.018], [11.318, 14.632, 13.709]]}}, "structure_relaxed_by_dft": {"cubic_cell_side_angstrom": 15.278, "positions_angstrom": {"Sb": [[1.934, 2.035, 5.886], [13.279, 12.095, 3.893], [12.939, 2.688, 8.677], [7.514, 11.277, 13.298], [6.697, 3.327, 14.1], [6.061, 2.143, 10.205], [4.199, 7.199, 8.942], [10.784, 14.4, 9.123], [3.28, 4.346, 4.699], [9.457, 4.28, 1.101], [5.477, 14.92, 4.738], [0.102, 1.278, 12.254], [1.925, 12.327, 6.028], [0.093, 4.521, 15.075]], "Sn": [[3.272, 1.993, 14.677], [2.609, 4.432, 11.583], [4.23, 11.412, 3.124], [9.786, 9.92, 9.503], [11.381, 2.454, 4.25], [14.043, 11.374, 8.507], [5.774, 10.915, 9.1], [13.432, 8.282, 2.48], [9.609, 10.163, 1.176], [12.198, 0.221, 1.234]], "Te": [[12.232, 7.088, 11.089], [15.058, 3.181, 3.881], [14.439, 14.36, 2.452], [8.111, 0.4, 5.752], [10.847, 2.19, 10.694], [1.365, 10.045, 0.522], [15.09, 0.898, 9.222], [12.292, 3.035, 1.443], [14.946, 4.079, 11.801], [14.605, 13.377, 6.412], [6.533, 5.4, 1.079], [11.736, 11.699, 11.596], [12.159, 6.471, 14.226], [9.38, 7.637, 11.576], [3.018, 7.968, 1.452], [2.002, 7.364, 10.935], [9.405, 10.386, 4.097], [9.228, 4.325, 13.395], [12.611, 1.968, 13.031], [3.143, 8.212, 4.232], [7.77, 9.438, 7.484], [11.888, 7.843, 8.35], [4.941, 15.004, 15.216], [8.273, 12.245, 10.739], [6.603, 2.818, 3.279], [11.783, 0.706, 6.911], [5.74, 4.784, 11.229], [5.574, 8.76, 11.026], [9.949, 9.699, 13.445], [6.697, 7.469, 14.464], [13.206, 4.405, 5.545], [12.545, 10.822, 1.232], [2.019, 6.026, 6.657], [7.991, 1.735, 0.89], [6.019, 12.245, 5.504], [0.782, 5.39, 2.51], [2.567, 13.92, 3.794], [1.269, 3.652, 8.1], [5.679, 3.913, 6.099], [11.038, 11.948, 7.589], [6.481, 6.752, 6.594], [15.068, 6.673, 9.522], [2.896, 4.931, 14.427], [1.154, 12.946, 11.952], [3.37, 9.521, 7.502], [3.106, 13.675, 8.305], [14.743, 9.078, 6.265], [7.905, 14.819, 8.35], [9.167, 7.591, 4.061], [14.759, 12.087, 14.051], [3.893, 1.926, 2.311], [4.321, 0.769, 7.167], [7.571, 0.899, 12.28], [13.713, 9.989, 12.553], [9.118, 4.177, 4.257], [0.451, 10.064, 3.893], [8.506, 2.709, 8.726], [3.189, 1.559, 11.708], [10.467, 5.728, 7.271], [3.521, 11.616, 13.017], [2.963, 12.473, 0.313], [8.351, 5.535, 9.218], [10.584, 7.234, 1.527], [1.886, 10.963, 9.516], [6.104, 7.901, 4.027], [6.659, 9.518, 1.025], [14.75, 7.384, 14.548], [12.099, 9.334, 5.087], [13.579, 13.701, 10.448], [6.877, 12.684, 2.811], [5.588, 14.022, 12.639], [0.628, 1.363, 0.019], [9.929, 15.104, 2.787], [10.74, 13.346, 4.866], [8.945, 12.839, 15.276], [11.297, 14.89, 13.932]]}}, "run_times": ["melt and quench on a learned NEP in LAMMPS, and an anneal on PET-MAD-S 1.6, 6 runs (100 atoms): 649 to 1,001 s each on 4 vCPUs (AMD EPYC, Intel Xeon).", "r²SCAN+rVV10 relaxation in VASP, 6 runs (100 atoms): 761 to 1,771 s each on 16 vCPUs (AMD EPYC, Intel Xeon).", "a step, with no result, 4 runs: 69 to 137 s each on 16 vCPUs (AMD EPYC, Intel Xeon).", "r²SCAN+rVV10 elastic constants in VASP, 6 runs (100 atoms): 914 to 1,877 s each on 16 vCPUs (AMD EPYC, Intel Xeon).", "HSE06 levels in VASP, 4 runs (100 atoms): 173 to 328 s each on 16 vCPUs (AMD EPYC, Intel Xeon).", "r²SCAN optical spectrum in VASP, 4 runs (100 atoms): 514 to 926 s each on 16 vCPUs (AMD EPYC, Intel Xeon)."]}